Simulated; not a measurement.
{"formula": "YCuGa", "space_group": "P6_3/mmc", "property": "plasma frequency and Fermi velocity", "method": {"name": "r²SCAN", "program": "The DFT code and BoltzTraP2 26.3.1", "known_error": "In our tests on 28 metals, its plasma frequencies missed the measured ones by 13% in the median and were mostly too high, most of all in the magnets Fe and FeSn, at 1.7 and 2.6 times the measured."}, "notes": ["BoltzTraP2 interpolated the bands from 6289 irreducible k-points. The sums over the Fermi surface are at 300 K, without spin–orbit coupling. The plasma frequency is Drude's, unscreened. All electrons are taken to have one mean free path λ, which isn't calculated. Correlations that make electrons heavier are left out."], "caution": "The crystal's structure or ground state is in some doubt; see the notes after the results.", "structure": {"cell": {"a": 4.32, "c": 7.104}, "sites": [["Y", "2a", 0, 0, 0], ["Cu", "2c", "1/3", "2/3", 0.25], ["Ga", "2d", "1/3", "2/3", 0.75]], "relaxed_in": "r²SCAN", "starting_structure": "a calculated one from the Open Quantum Materials Database"}, "values": {"plasma_frequency_eV": 4.97, "rms_fermi_velocity_1e5_m_per_s": 5.91, "resistivity_times_mean_free_path_1e-16_ohm_m2": 12.3, "lowest_plasma_frequency_eV": 4.2, "highest_plasma_frequency_eV": 6.22, "resistivity_times_mean_free_path_along_best_axis_1e-16_ohm_m2": 7.67, "resistivity_times_mean_free_path_along_worst_axis_1e-16_ohm_m2": 17.6}, "ground_state": {"method": "r²SCAN", "program": "dft", "energy_above_hull_meV_per_atom": 21, "magnetic_order": "none"}, "notes_on_the_results": {"notes": ["The plasma frequency is 4.20 eV in the ab plane and 6.22 along c, with a root mean square of 4.97. On their own k-mesh, these sums have 0.52 states per eV and atom at the Fermi level.", "The resistivity times λ is 17.6 × 10⁻¹⁶ Ω m² in the ab plane and 7.67 along c, with a harmonic mean of 12.3.", "The remaining notes are on the crystal's structure and ground state.", "The crystal lies 21 meV per atom above another structure of this formula, one from Alexandria in space group Pnma."]}, "run_times": {"this_property": ["r²SCAN single point with band energies, 2 runs (6 atoms, 486 k-points): 15 s (bands at 64 k-points) and 17 s (bands at 162 k-points) on 4 vCPUs (Intel Xeon).", "r²SCAN single point with band energies, 13 runs (6 atoms, 486 k-points): from 4 s (bands at 320 k-points) to 26 s (bands at 1,572 k-points) on 16 vCPUs, summing to 2.8 min.", "BoltzTraP2, band interpolation and Boltzmann transport, 5 runs (6 atoms, 6 bands): from 7 s (64 irreducible k-points) to 53 s (2,366 irreducible k-points) on 4 vCPUs (AMD EPYC), summing to 86 s.", "BoltzTraP2, band interpolation and Boltzmann transport (6 atoms, 6 bands, 6,289 irreducible k-points): 4.2 min on 32 vCPUs (AMD EPYC).", "Together these used 3.1 vCPU-hours."]}}